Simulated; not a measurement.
{"formula": "Bi2O3", "space_group": "P2_1/c", "property": "dielectric response", "method": {"name": "r²SCAN perturbation theory, at 0 K", "program": "dft", "known_error": "In our tests of r²SCAN on salts of Pb or Bi, without spin–orbit coupling, the static permittivity was typically 17% from the measured one and up to 68% (12 crystals), and no electronic permittivity under 10 was compared with a measurement."}, "notes": ["The indices and the reflectance, at normal incidence, hold well below the gap and above the vibrations, and the polarisability is by Clausius and Mossotti's relation. A single permittivity is a mean over directions, and the single index and the reflectance follow from the mean electronic permittivity. The principal indices are listed lowest first, and the birefringence is their spread.", "Tensors have x along a and y in the plane of a and b, and a Born tensor is that of the atom at its site's listed position, with a row for each direction of the field. An element's sites are numbered in the structure's order.", "The listed frequencies are harmonic, at Γ and transverse, with each degenerate set given once. Stability away from Γ wasn't calculated.", "The remaining notes are on the crystal's structure and ground state.", "With spin–orbit coupling a gap in r²SCAN is usually too narrow, so it needn't be nearer the real one than the gap without."], "caution": "The crystal's structure or ground state is in some doubt; see the notes after the results.", "structure": {"cell": {"a": 9.309, "b": 7.342, "c": 10.114, "beta": 102.54}, "sites": [["Bi", "4e", 0.073, 0.1275, 0.1643], ["Bi", "4e", 0.2103, 0.5943, 0.0732], ["Bi", "4e", 0.2909, 0.1152, 0.9335], ["Bi", "4e", 0.4149, 0.5958, 0.8189], ["O", "4e", 0.0712, 0.1324, 0.825], ["O", "4e", 0.2163, 0.5614, 0.5748], ["O", "4e", 0.2217, 0.0466, 0.3434], ["O", "4e", 0.2683, 0.1966, 0.6136], ["O", "4e", 0.3068, 0.6419, 0.2838], ["O", "4e", 0.4187, 0.6481, 0.0304]], "relaxed_in": "r²SCAN", "starting_structure": "a calculated one from the Materials Project"}, "values": {"static_permittivity": 46.8, "electronic_permittivity": 5.71, "ionic_permittivity": 41.1, "refractive_index": 2.39, "principal_refractive_indices": [2.317, 2.39, 2.457], "birefringence": 0.139, "reflectance_below_the_gap": 0.168, "electronic_polarisability_Å3_per_formula_unit": 12.3, "static_permittivity_tensor": [[22.3, 0, 2.6], [0, 86.1, 0], [2.6, 0, 31.9]], "electronic_permittivity_tensor": [[5.37, 0, 0.02], [0, 6.04, 0], [0.02, 0, 5.71]], "born_charges_e": [{"site": "Bi1", "mean": 4.34, "tensor": [[4.33, 0.93, -0.04], [0.7, 4.73, 0.7], [-0.33, 0.91, 3.97]]}, {"site": "Bi2", "mean": 4.09, "tensor": [[2.8, -0.23, -0.26], [-0.53, 5.29, 0.49], [-0.51, 0.43, 4.18]]}, {"site": "Bi3", "mean": 3.99, "tensor": [[3.0, 0.06, -0.56], [-0.03, 4.4, 0.78], [-0.45, 0.43, 4.58]]}, {"site": "Bi4", "mean": 4.11, "tensor": [[4.19, -0.29, 0.46], [0.23, 3.93, -0.74], [0.93, -0.87, 4.2]]}, {"site": "O1", "mean": -2.7, "tensor": [[-2.74, -1.19, -0.2], [-0.85, -2.98, 0.86], [-0.53, 0.71, -2.38]]}, {"site": "O2", "mean": -2.83, "tensor": [[-2.04, -0.21, 0.28], [-0.17, -3.57, -0.4], [0.61, -0.18, -2.89]]}, {"site": "O3", "mean": -2.61, "tensor": [[-2.43, 0.88, -0.31], [0.94, -2.43, 0.29], [-0.51, 0.44, -2.97]]}, {"site": "O4", "mean": -3.06, "tensor": [[-2.63, 0.46, 0.41], [0.22, -4.19, 0.48], [0.66, 0.3, -2.36]]}, {"site": "O5", "mean": -2.78, "tensor": [[-1.54, -0.8, 0.12], [-0.94, -3.47, -0.09], [-0.53, -0.3, -3.34]]}, {"site": "O6", "mean": -2.55, "tensor": [[-2.93, 0.16, 0.1], [0.03, -1.74, 0.34], [0.66, 0.15, -3.0]]}], "infrared_active_frequencies_cm-1": [36, 40, 46, 50, 51, 60, 65, 69, 70, 75, 85, 102, 111, 112, 114, 116, 125, 125, 127, 134, 139, 164, 166, 169, 174, 186, 194, 212, 213, 229, 238, 260, 267, 282, 296, 307, 333, 373, 374, 387, 390, 417, 422, 441, 443, 455, 456, 466, 488, 494, 513, 528, 544, 556, 558, 589, 590], "permittivity_that_each_adds": [4.46, 8.47, 0.37, 1.82, 1.93, 1.19, 0.12, 0.01, 0.52, 0.4, 1.29, 0.1, 0.53, 0.97, 1.75, 1.34, 0.63, 0.82, 0.0, 1.57, 0.01, 1.18, 0.0, 1.85, 0.6, 0.11, 1.06, 1.23, 0.91, 0.03, 0.6, 0.16, 0.99, 0.79, 1.19, 0.23, 0.04, 0.47, 0.02, 0.42, 0.03, 0.17, 0.01, 0.1, 0.06, 0.08, 0.0, 0.06, 0.04, 0.07, 0.02, 0.1, 0.01, 0.0, 0.04, 0.01, 0.05], "other_optical_frequencies_cm-1": [32, 40, 43, 46, 49, 53, 57, 62, 62, 67, 68, 78, 83, 93, 108, 110, 116, 116, 123, 129, 130, 133, 136, 143, 159, 163, 167, 192, 199, 200, 208, 230, 236, 237, 272, 274, 280, 298, 324, 339, 350, 377, 394, 397, 407, 431, 435, 444, 445, 464, 477, 482, 494, 526, 536, 538, 564, 567, 592, 603], "highest_polar_longitudinal_frequency_cm-1": 614}, "measured": ["Measured on Bi2O3 (α, P21/c): refractive index 2.43 (at 589 nm).", "Measured on Bi2O3 (monoclinic, P21/c): refractive index 2.45 (at 589 nm, only one index listed).", "Measured on Bi2O3 (amorphous): static permittivity 62 (ac value).", "Measured on Bi2O3 (α, P21/c): static permittivity 22.5."], "ground_state": {"method": "r²SCAN", "program": "dft", "energy_above_hull_meV_per_atom": 10, "magnetic_order": "none"}, "notes_on_the_results": {"notes": ["Of the 41.1 that the ions add to the mean permittivity, 8.47 comes from the vibration at 40 cm⁻¹ (kinetic energy 84% Bi and 16% O) and 4.46 from that at 36 cm⁻¹ (94% Bi). The polar vibrations' mean frequency, weighted by what each adds and taken over inverse squares, is 59 cm⁻¹.", "The lowest optical vibration's kinetic energy is 91% Bi, and the highest one's 97% O.", "The structure's symmetry forbids piezoelectricity.", "The remaining notes are on the crystal's structure and ground state.", "The crystal lies 10 meV per atom above another structure of this formula, a measured one (COD 1526458) in space group P2_1/c too but with its atoms arranged differently.", "The ground state's band edges weren't searched for again with spin–orbit coupling, so its gap with that may be too wide.", "Without spin–orbit coupling, a wide gap in r²SCAN of an oxide of Bi is typically within about 10% of the measured edge of absorption."]}, "run_times": {"this_property": ["r²SCAN DFPT Γ-point phonons, permittivity and Born charges with their ground state (40 atoms, 24 k-points, further k-points of its own for the field's response): 4.1 min on 16 vCPUs (AMD EPYC).", "r²SCAN DFPT Γ-point phonons with their ground state (40 atoms, 90 k-points): 15 min on 16 vCPUs (AMD EPYC).", "Together these used 5.1 vCPU-hours."]}}